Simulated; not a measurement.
{"film": "amorphous In–Ga–Zn oxide (In:Ga:Zn = 5:1:3)", "defect": "one added H", "method": "Plane-wave PAW DFT in VASP 6.6.1, with the potentials In_d, Ga_d_GW, Zn, O and H, at 450 eV, in a periodic amorphous cell of about 72 metal atoms, made self-consistent at the one k-point (¼, ¼, ¼). Each run begins with a rough one in PBEsol, which in a charged cell gives a BRMIX warning, as it starts from neutral atoms. Every run is a single point at a structure that r²SCAN relaxed in our DFT code, in a cell that a learned potential had quenched. A defect's structure is a minimum from a search about one site. It needn't be the lowest there, nor its charge the stable one. The cell has one defect for about 100 O, and a uniform background cancels any charge. Its O are matched to the perfect film's by the least movement, which also names any vacant site, and a distance from the defect is from the nearest of that site and its H. The O K edge is the absorption of X-rays by one O's 1s electron, in the dipole approximation, as the mean of three polarisations. The cell is made self-consistent, without spin, with a whole 1s electron or half of one taken from that O and from the cell, in the meta-GGA r²SCAN or LAK. With that density held, the empty levels are found at four special k-points. A line's energy is its level, plus the cost in total energy of the whole hole in the same functional, plus one constant for each method, which puts crystalline ZnO's highest peak at 537.6 eV, the median of seven published spectra, which span 1.1 eV. Lines are Gaussians, 1 eV wide at half height, and there are no vibrations or excitations of a second electron. Everything is for 528 to 548 eV. The edge is where the cross-section first reaches 0.25 Mb, the mean energy is weighted by it, and a peak is a maximum that stands out by 3% of the highest. An initial-state shift is the depth of r²SCAN's 1s level with no hole, less the mean in the perfect cell. For that, the levels of the half of the atoms that lie furthest from the defect are aligned with the perfect cell's. The O is the hydroxyl's, or at a vacancy the one within 4 Å whose level the vacancy changes most, up or down. It's compared with the O at the same site of the perfect film. A film's spectrum would be the mean over all its O. The initial-state shifts aren't corrected for the charged defect's periodic images or background. In, Ga and Zn count as bonded to O within 2.65, 2.35 and 2.5 Å, and to H within 2.45, 2.2 and 2.25, and H to O within 1.3.", "film's_making": "The film is modelled by 6 cubic, periodic and stoichiometric cells of 168 atoms, with no surface and no hydrogen of their own. A learned potential cooled each from a melt, at 10 K/ps from 1,900 to 700 K, at no pressure. 2 more of this film's cells were dropped for beginning to crystallise. r²SCAN relaxed the cells to zero pressure, though a cube keeps a shear stress of about 1 GPa, and aged them: it put a vacancy (neutral, and +2) or a proton at each O, or a hydride beside each metal atom, relaxed, undid that and relaxed again, and kept any form that was over 0.04 eV lower with no O–O or metal–metal bond. A wider search can still find lower ones. A sputtered or ALD film isn't made so, and its structure may differ.", "known_errors": "At three sites in r²SCAN with a whole hole, a 3×3×3 mesh in place of the four k-points changed the cross-section by 1% on average, and moved the edge and peaks by at most 0.1 eV, though a faint peak can come or go. No larger cell was tried, and no second code has repeated a spectrum.", "lab_check": "Six measured peaks of crystalline β-Ga₂O₃, In₂O₃ and Mg(OH)₂ were compared with our nearest ones. On the scale that we had fixed beforehand, from the highest peaks of ZnO and MgO, r²SCAN's with a whole hole were 1.0 eV off on average, or 30% of the peaks' spacing, which misses our bar of 15%. That matched different peaks of MgO, so after seeing the spectra we set the scale here on ZnO alone. On it the miss is 0.5 eV (15%) with a whole hole in either functional, which is no fresh test. Half a hole does as well on the oxides, but gives no separate first peak in the hydroxide. The heights weren't checked, and we found no measured spectrum of a film like these or of a defect.", "series": "O K edges: added H atoms in amorphous In–Ga–Zn oxide (In:Ga:Zn = 5:1:3)", "cell": {"name": "cell 6, site 130", "atoms_with_no_defect": "In40 Ga8 Zn24 O96", "side_Å": 12.89, "film's_density_g/cm³": 6.31}, "charge": "+1", "hydrogen_is": "a hydroxyl", "atoms_within_4_Å_of_the_defect_or_described_below,_by_their_numbers_in_this_cell,_xyz_in_Å": "H 168: 0.00 0.00 0.00; O 130: -0.88 0.48 0.13; O 109: 1.36 -0.79 -0.38; In 22: -1.38 0.85 -1.89; O 91: 0.50 -1.55 1.92; In 5: 0.15 -2.55 -0.24; Zn 50: -0.28 0.20 2.57; Zn 58: -2.47 -0.64 1.00; In 30: 2.16 1.58 0.59; O 102: 0.03 -0.70 -2.89; O 74: -1.90 -2.42 0.00; Zn 63: 2.39 -1.61 1.17; In 25: 2.08 -0.47 -2.33; O 111: 1.13 1.61 2.53; O 95: 2.61 1.41 -1.46; O 134: -0.21 2.66 -2.02; O 119: -2.22 0.83 2.37; In 38: -2.41 2.45 1.10; O 114: -2.67 -0.83 -2.28; O 164: 3.25 0.15 1.75; O 159: -3.11 2.03 -1.00; O 154: 1.39 3.64 0.60", "O": "atom 130", "is": "a hydroxyl's O", "neighbours_(and_how_many_O_each_metal_has)": "In at 2.11 Å (6 O), Zn at 2.13 Å (5 O); H at 1.008 Å", "from_the_defect_Å": 1.01, "in_the_perfect_film": "In at 2.12 Å (6 O), In at 2.24 Å (6 O), In at 2.24 Å (6 O), Zn at 2.48 Å (5 O)", "moved_from_there_Å": 0.6, "initial-state_shift_in_r²SCAN_eV": 0.67, "of_which_the_change_from_the_perfect_film_eV": 0.76, "absorption_in_the_perfect_film": {"cross-section_in_Mb_at_every_0.5_eV_from_528_eV": {"r²SCAN, whole hole": "0.00 0.00 0.00 0.00 0.02 0.06 0.17 0.40 0.76 1.07 1.16 1.06 0.84 0.62 0.56 0.56 0.53 0.57 0.63 0.61 0.58 0.61 0.64 0.58 0.49 0.42 0.37 0.33 0.29 0.28 0.31 0.36 0.38 0.36 0.33 0.33 0.31 0.30 0.34 0.38 0.38", "r²SCAN, half a hole": "0.00 0.00 0.00 0.02 0.06 0.12 0.25 0.47 0.78 1.07 1.25 1.24 1.00 0.80 0.73 0.66 0.66 0.76 0.80 0.73 0.73 0.79 0.79 0.72 0.60 0.51 0.47 0.40 0.35 0.35 0.39 0.43 0.42 0.40 0.39 0.36 0.33 0.36 0.39 0.40 0.40", "LAK, whole hole": "0.00 0.00 0.00 0.01 0.02 0.07 0.18 0.42 0.77 1.05 1.13 1.05 0.83 0.60 0.53 0.53 0.51 0.55 0.60 0.58 0.55 0.58 0.61 0.55 0.48 0.41 0.36 0.33 0.29 0.28 0.31 0.35 0.38 0.36 0.32 0.32 0.30 0.30 0.34 0.37 0.38"}, "peaks_in_eV_(and_Mb)": {"r²SCAN, whole hole": "532.9 (1.16), 537.0 (0.63), 538.9 (0.64), 544.0 (0.38)", "r²SCAN, half a hole": "533.2 (1.27), 536.8 (0.80), 538.8 (0.80), 543.7 (0.43)", "LAK, whole hole": "532.9 (1.13), 537.0 (0.60), 538.9 (0.61), 544.0 (0.38)"}, "edge_eV": {"r²SCAN, whole hole": 531.22, "r²SCAN, half a hole": 531.01, "LAK, whole hole": 531.19}, "mean_energy_eV": {"r²SCAN, whole hole": 537.9, "r²SCAN, half a hole": 537.89, "LAK, whole hole": 537.89}}, "absorption_with_the_defect": {"cross-section_in_Mb_at_every_0.5_eV_from_528_eV": {"r²SCAN, whole hole": "0.00 0.00 0.00 0.00 0.00 0.00 0.00 0.01 0.04 0.11 0.26 0.47 0.69 0.79 0.76 0.78 0.87 0.83 0.73 0.70 0.83 0.96 0.95 0.95 1.04 1.01 0.85 0.70 0.57 0.49 0.44 0.44 0.43 0.38 0.35 0.36 0.34 0.30 0.29 0.32 0.31", "r²SCAN, half a hole": "0.00 0.00 0.00 0.00 0.00 0.00 0.01 0.04 0.08 0.16 0.29 0.46 0.64 0.71 0.73 0.86 0.95 0.88 0.68 0.55 0.58 0.63 0.64 0.77 1.07 1.35 1.35 1.14 0.95 0.83 0.74 0.69 0.60 0.51 0.49 0.46 0.38 0.35 0.37 0.36 0.35", "LAK, whole hole": "0.00 0.00 0.00 0.00 0.00 0.00 0.00 0.01 0.04 0.10 0.23 0.44 0.66 0.80 0.78 0.77 0.84 0.81 0.72 0.71 0.84 0.97 0.96 0.91 0.95 0.96 0.84 0.70 0.58 0.48 0.43 0.43 0.43 0.39 0.35 0.36 0.36 0.32 0.29 0.31 0.31"}, "peaks_in_eV_(and_Mb)": {"r²SCAN, whole hole": "534.5 (0.79), 536.1 (0.87), 538.6 (0.97), 540.2 (1.05)", "r²SCAN, half a hole": "536.0 (0.95), 540.7 (1.38)", "LAK, whole hole": "534.6 (0.81), 536.1 (0.85), 538.6 (0.98), 540.3 (0.97)"}, "edge_eV": {"r²SCAN, whole hole": 532.98, "r²SCAN, half a hole": 532.86, "LAK, whole hole": 533.04}, "mean_energy_eV": {"r²SCAN, whole hole": 539.36, "r²SCAN, half a hole": 539.88, "LAK, whole hole": 539.4}}, "change_from_the_perfect_film_eV": {"edge": {"r²SCAN, whole hole": 1.75, "r²SCAN, half a hole": 1.86, "LAK, whole hole": 1.86}, "mean energy": {"r²SCAN, whole hole": 1.46, "r²SCAN, half a hole": 1.99, "LAK, whole hole": 1.51}}, "run_times": ["r²SCAN ground state, with core levels and field gradients, in VASP, 2 runs (168 to 169 atoms): 761 to 766 s each on 16 vCPUs (AMD EPYC).", "r²SCAN single point with a core hole, and its absorption at that density, in VASP, 2 runs (168 to 169 atoms): 2,013 to 2,202 s each on 16 vCPUs (AMD EPYC, Intel Xeon).", "r²SCAN single point with half a core hole, and its absorption at that density, in VASP, 2 runs (168 to 169 atoms): 1,977 to 2,064 s each on 16 vCPUs (AMD EPYC).", "LAK single point with a core hole, and its absorption at that density, in VASP, 2 runs (168 to 169 atoms): 2,338 to 3,148 s each on 16 vCPUs (AMD EPYC, Intel Xeon).", "LAK ground state, with core levels and field gradients, in VASP, 2 runs (168 to 169 atoms): 1,006 to 1,057 s each on 16 vCPUs (AMD EPYC)."]}